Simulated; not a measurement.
{"formula": "Rh5GaAl4", "space_group": "P4/mmm", "property": "optical response and colour of a metal", "method": {"name": "r²SCAN", "program": "dft", "known_error": "In our tests on 21 metals, its reflectance near 633 nm missed the measured one by 4 percentage points in the median, but by 19 to 28 in copper, TiN and AuAl₂, and in an earlier test by 38 in VN."}, "notes": ["The spectrum is that of independent particles, without local fields or spin–orbit coupling. The free electrons' damping isn't calculated, but taken as 0.1 eV. The transitions between bands are smeared by 0.1 eV, and their lifetimes, which would smooth peaks and dips, are left out.", "A reflectance is a flat surface's at normal incidence, and the colour is that of its mirror reflection in daylight. They and ε are means over polarisations. The film is free-standing and has that mean ε, and the sunlight is AM1.5G. The sphere is far smaller than the wavelength, and a value for a range is a mean over photon energy.", "The lowest plasmon is taken as the first energy at which ε₁ rises through zero with an ε₂ under 2, or under 5 if that zero is sharp. The strongest peak of energy loss can lie far higher. Over 8 eV ε₁ often grazes zero, so the plasmon can be many eV wide, and another zero could have counted. Its energy hasn't been tested against measurement."], "values": {"unscreened_plasma_energy_of_free_electrons_eV": 4.84, "least_unscreened_plasma_energy_over_polarisations_eV": 4.62, "polarisation_of_plasmon_and_onset": "none, as they are those of the mean ε", "lowest_plasmon_eV": 19.74, "interband_onset_eV": null, "reflectance_percent": {"450 nm": 44, "550 nm": 43, "633 nm": 46, "650 nm": 47}, "permittivity_at_633_nm": {"ε1": 1.6, "ε2": 14}, "interband_ε2": {"0.5 eV": 13, "0.75 eV": 21, "1 eV": 21, "1.25 eV": 19, "1.5 eV": 17, "2 eV": 13, "3 eV": 12, "5 eV": 4.9}, "colour_CIELAB": {"L*": 72, "a*": 3, "b*": 0, "C*": 3}, "sunlight_absorbed_by_an_opaque_piece_percent": 48, "daylight_through_a_10_nm_film_percent": 33, "width_of_hyperbolic_range_eV": 0.0, "absorption_of_a_small_sphere_in_water_um2_per_um3": {"400 to 700 nm": 17, "700 to 1350 nm": 7.5}, "mean_interband_ε2_from_800_to_2500_nm": 19}, "structure": {"cell": {"a": 2.982, "c": 14.911}, "sites": [["Rh", "1a", 0, 0, 0], ["Rh", "2g", 0, 0, 0.1995], ["Rh", "2g", 0, 0, 0.3991], ["Ga", "1d", 0.5, 0.5, 0.5], ["Al", "2h", 0.5, 0.5, 0.0998], ["Al", "2h", 0.5, 0.5, 0.2991]], "relaxed_in": "r²SCAN", "starting_structure": "a calculated one from the Alexandria database"}, "ground_state": {"method": "r²SCAN", "program": "dft", "energy_above_hull_meV_per_atom": 0, "magnetic_order": "none"}, "notes_on_the_results": {"notes": ["The free electrons' plasma energy is 4.84 eV (5.0 across c and 4.6 along c). The mean ε₁ first rises through zero at 1.59 eV, but with an ε₂ of 17 that is too damped to count as a plasmon. The lowest zero that is sharp, or has little loss, is the plasmon at 19.74 eV.", "Up to 8 eV, the mean ε₂ of the transitions between bands has local peaks of 22 at 0.9 eV and 11 at 6.4 eV. It is already over 1 at 0.3 eV, the lowest energy that is looked at, so no onset is given. A clear window, in which it stays under 1 just above the plasmon, is looked for only where the plasmon lies under 5 eV.", "Between 0.5 and 5 eV, a small sphere of it in water absorbs with its most prominent peak at 4.72 eV, where its cross-section for each volume is 60 μm² per μm³ and ε is 0.41 + 5.7i. The sphere's plasmon needs ε₁ near −3.5 and a small ε₂."]}, "run_times": {"this_property": ["r²SCAN single point with independent-particle optics (10 atoms, 400 k-points, 124 bands, k·p interpolation between the k-points): 1.9 min on 4 vCPUs (AMD EPYC)."]}}